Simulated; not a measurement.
{"formula": "LiCe2GaS5", "space_group": "Cmc2_1", "property": "Bader charges", "method": {"name": "r²SCAN, with Bader's analysis of the density", "program": "our DFT code", "known_error": "In our tests on over 100 crystals, our DFT code's and VASP's mean charges of an element differed by 0.01 e in the median, and by about 0.3 e at most, in perchlorates, where our DFT code's match a calculation with all the electrons."}, "notes": ["Sites are numbered by element in the order of the structure's list, and are given only where an element's atoms differ by 0.05 e or more.", "A Bader charge is not an oxidation state: in a salt it's usually smaller, and in an alloy it also counts how the atoms share the space.", "Our own script averages the atoms' charges, and gives any maximum of the density on a bond between two like atoms of a non-metal or metalloid to those atoms.", "The remaining notes are on the crystal's structure and ground state.", "r²SCAN leaves the 4f electron of trivalent Ce at the Fermi level, which can make an insulator a metal. A partly filled 4f shell has several states in r²SCAN, and a calculation can end in one that is up to 0.1 eV per atom above the lowest.", "Beside the open 4f shell of trivalent Ce, Eu or Yb, the gap in r²SCAN usually opens at the 4f levels, and was 4 to 8 times too narrow in our tests on five oxides.", "r²SCAN can choose the wrong magnetic order, or give one to a crystal that really has none."], "caution": "The crystal's structure or ground state is in some doubt; see the notes after the results.", "structure": {"cell": {"a": 3.887, "b": 17.012, "c": 11.473}, "sites": [["Li", "4a", 0, 0.214, 0], ["Ce", "4a", 0, 0.1228, 0.3353], ["Ce", "4a", 0, 0.1346, 0.713], ["Ga", "4a", 0, 0.4349, 0.5677], ["S", "4a", 0, 0.0437, 0.962], ["S", "4a", 0, 0.2923, 0.351], ["S", "4a", 0, 0.316, 0.6597], ["S", "4a", 0, 0.3568, 0.0175], ["S", "4a", 0, 0.4986, 0.2394]], "relaxed_in": "r²SCAN", "starting_structure": "a calculated one from the Alexandria database"}, "values": {"mean_charges_e": {"Li": 0.9, "Ce": 1.9, "Ga": 1.3, "S": -1.2}, "charges_of_unlike_sites_e": {"S1": -1.02, "S2": -1.29, "S3": -1.22, "S4": -1.32, "S5": -1.15}, "mean_basin_volumes_Å3": {"Li": 3.6, "Ce": 19.8, "Ga": 11.9, "S": 26.9}}, "ground_state": {"method": "r²SCAN", "program": "our DFT code", "energy_above_hull_meV_per_atom": 32, "magnetic_order": "ferromagnetic", "kind_of_order_is_decided_in_this_method": false}, "notes_on_the_results": {"notes": ["The remaining notes are on the crystal's structure and ground state.", "The magnetic order is undecided, since the lowest states are too close to rank with confidence."]}, "run_times": {"this_property": ["Our DFT code, r²SCAN single point with Bader charges (36 atoms, 60 k-points, spin-polarised): 13 min on 16 vCPUs (AMD EPYC)."]}}